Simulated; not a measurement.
{"material": "A free film of non-polar orthorhombic (Pbcn) Hf0.5Zr0.5O2 with (100) faces, 6 layers of cations thick, at its crystal's own lattice, with 1 × (HF taken up) on each face of the cell", "series": ["A free film of non-polar orthorhombic (Pbcn) Hf0.5Zr0.5O2 with (100) faces, 6 layers of cations thick, at its crystal's own lattice, with both faces ended alike. What changes is the ending.", "A free film of Hf0.5Zr0.5O2 with faces that come from the fluorite cube's {100}, 6 layers of cations thick, at its crystal's own lattice, with 1 × (HF taken up) on each face of the cell. What changes is the phase and its face.", "A free film of a compound in the phase non-polar orthorhombic (Pbcn) with (100) faces, 6 layers of cations thick, at its crystal's own lattice, with 1 × (HF taken up) on each face of the cell. What changes is the compound."], "method": "Plane-wave PAW DFT in VASP 6.6.1, with static nuclei and a 600 eV cutoff, on a neutral periodic film of Zr6Hf6O24H2F2 with 14 Å of vacuum and a dipole correction. It was cut from the crystal's r²SCAN+rVV10 structure (indexed on a cell of 4.949, 5.694 and 5.209 Å at 90.0°, 90.0° and 90.0°), with a face of 5.209 × 5.694 Å at 90.0°. Hf and Zr fill alternate planes, which cross the film. Energies are on a 2×2 k-mesh that is shifted off Γ. Levels are on a 2×2 one with Γ, which can miss a band's edge, and so are HSE06's energies, as differences from r²SCAN+rVV10's. One-shot HSE06 is HSE06's energy and levels on r²SCAN+rVV10's orbitals, without self-consistency. There is no vibrational energy, substrate or electrode. The learned potential PET-MAD, with an electrostatic term of ours, relaxed 423 arrangements of a face on 1 cut of the crystal, with the inside held, and then 48 whole films. It also relaxed 6 starts made from the forms that like films take at another thickness or strain, in a smaller cell or in a like compound, or from its own with Hf and Zr exchanged. This film comes from such a start. With steps from PET-MAD, r²SCAN+rVV10 relaxed 4 structures, and this is the lowest that keeps the phase. The others ended +0.59, +0.62 and +0.65 eV from it. No larger cell was searched, and no other phase unless this film or a like one fell into it. Every atom was free, with no symmetry. The other functionals' values are single points on that structure and on its crystal's. By our own marks, a film keeps its phase if at most a twentieth of its middle layers' bonds break, as few are new, and as vectors they lie within 0.35 Å of the crystal's on average. A bond that moves by over 1.2 Å counts as broken.", "known_errors": ["We have no measured energy for this sort of ending.", "The crystals' ionisation energies in HSE06, one-shot or self-consistent, against 9 from photoemission on oxides and GaN: 7% off on average (our mark is 10%), and 3 are too large in size; the changes between them are 71% off (mark 50%), and 24 of 27 go the right way. This missed our marks.", "A search with twice the effort, from another seed, found a lower form, by over 0.02 J/m², in 3 of 34 films with an ending or moved ions that keep their phase. The largest gain was 0.09 J/m², or 8% of their mean surface energy.", "The records give the forms so found, but a film with no such start may have missed as much.", "With hydrogen on the faces, the levels depend on which of several nearly tied arrangements is lowest. In 33 of our first 94 watered films with several forms, those within 0.1 eV of each other differed by over 0.5 eV in the vacuum's step, and by up to 1.9 eV, or 30% of an ionisation energy.", "In PBEsol, Quantum ESPRESSO's energies for each area differ from VASP's by 1.1% on average, in 82 of our bare films.", "On average over the 306 of our bare Hf0.5Zr0.5O2 films that had both, one-shot HSE06 differs from self-consistent HSE06 by 0.2% in the energy for each area, +0.05 eV (+0.6%) in the ionisation energy and +0.13 eV (+2.4%) in the gap."], "doubts": ["It was cut through a plane of cations, which left at least one face grooved or stepped, with its outer plane only partly filled. Its layers here are equal groups of cations in order of their heights as cut, and one may span two planes.", "Some of these results are doubtful; see the notes after them."], "thickness_at_the_crystal's_density_nm": 1.48, "r²SCAN+rVV10_phase": "Of the 42 bonds that its middle has as cut, it has broken 0, and it has made 0 new. As vectors they lie 0.05 Å from the crystal's. The coordination there is 5.8. So it keeps its phase.", "energies": {"about": "The film's energy over that of its crystal and the gases, for the area of its two faces, so it's their mean. The cell takes up 2 HF, as free molecules at 0 K.", "surface_energy_J_per_m2": {"r²SCAN+rVV10": 0.625, "r²SCAN": 0.445, "PBEsol": 0.344, "LDA": 0.412, "one-shot HSE06": 0.369, "HSE06": 0.362, "spread_as_percent_of_the_main_value": 45}, "the_compound's_usual_phase": "monoclinic (P2₁/c)", "the_film's_energy_over_that_phase's_crystal_and_the_gases_meV_per_cation": {"r²SCAN+rVV10": 324.9, "r²SCAN": 244.7, "PBEsol": 252.2, "LDA": 321.6, "one-shot HSE06": 195.9, "HSE06": 195.9}, "its_own_crystal's_part_of_that_meV_per_cation": {"r²SCAN+rVV10": 131.9, "r²SCAN": 107.4, "PBEsol": 146.2, "LDA": 194.4, "one-shot HSE06": 82.2, "HSE06": 84.1}, "coverage": "3.37 × (HF taken up) per nm²", "energy_of_the_change_from_the_bare_film_eV": {"for": "each (HF taken up)", "r²SCAN+rVV10": -3.022, "r²SCAN": -2.943, "PBEsol": -2.805, "LDA": -3.049, "one-shot HSE06": -2.81, "HSE06": -2.81, "methods_agree_on_the_sign": "yes"}}, "r²SCAN+rVV10_stress": {"about": "The film's stress beyond its crystal's, as the mean of its two faces. It's positive where a face would shrink, and x is along the cell's first axis.", "surface_stress_N_per_m": {"xx": -1.06, "yy": 0.65, "xy": -1.14}}, "levels_eV": {"the_top's_vacuum_over_the_bottom's": {"r²SCAN+rVV10": 0.08, "r²SCAN": 0.08, "PBEsol": 0.07, "LDA": 0.08, "HSE06": 0.1}, "about_the_edges": "Against the vacuum beside each face. The film's own edges are its last filled and first empty levels, wherever in the film they lie. The crystal's edges are those of the bulk, placed by the mean potential at the middle layers' cations, so they leave out surface states and confinement.", "the_film's_own_edges": {"r²SCAN+rVV10": {"top": {"ionisation_energy": 8.54, "electron_affinity": 3.54}, "bottom": {"ionisation_energy": 8.45, "electron_affinity": 3.46}, "gap": 4.99}, "one-shot HSE06": {"top": {"ionisation_energy": 9.29, "electron_affinity": 3.04}, "bottom": {"ionisation_energy": 9.21, "electron_affinity": 2.96}, "gap": 6.25}, "HSE06": {"top": {"ionisation_energy": 9.35, "electron_affinity": 3.2}, "bottom": {"ionisation_energy": 9.26, "electron_affinity": 3.11}, "gap": 6.15}}, "the_crystal's_edges": {"r²SCAN+rVV10": {"top": {"ionisation_energy": 8.66, "electron_affinity": 3.47}, "bottom": {"ionisation_energy": 8.57, "electron_affinity": 3.39}, "gap": 5.19}, "one-shot HSE06": {"top": {"ionisation_energy": 9.41, "electron_affinity": 3.01}, "bottom": {"ionisation_energy": 9.32, "electron_affinity": 2.93}, "gap": 6.4}, "HSE06": {"top": {"ionisation_energy": 9.48, "electron_affinity": 3.18}, "bottom": {"ionisation_energy": 9.38, "electron_affinity": 3.09}, "gap": 6.29}}, "change_in_the_crystal's_ionisation_energy_from_the_bare_film_as_the_faces'_mean": {"r²SCAN+rVV10": 0.69, "one-shot HSE06": 0.69, "HSE06": 0.75, "methods_agree_on_the_sign": "yes"}}, "r²SCAN+rVV10_structure": {"about": "Coordinations are Hoppe's effective ones, with their weighted bond lengths. An anion's charge is Bader's, with its hydrogens'. A face's anions are those down to 1.2 Å under its outer layer of cations.", "space_group_within_0.05_A": "P1", "its_cut_leaves_two_like_faces": true, "the_crystal": {"coordination": 5.8, "bond_A": 2.089, "bader_charge_e": 2.68, "anions": ["8 O on 3 cations at 2.10 Å, -1.34 e"]}, "layers_of_cations_from_the_top": {"coordination": [5.3, 5.9, 5.8, 5.9, 5.8, 5.3], "bond_A": [2.045, 2.089, 2.098, 2.083, 2.104, 2.045], "bader_charge_e": [2.64, 2.66, 2.69, 2.66, 2.69, 2.64]}, "each_face's_anions_and_any_foreign_ones_inside": {"top": ["1 F on 1 cation at 1.90 Å, -0.69 e", "1 O on 2 cations at 2.01 Å, -1.28 e", "2 O on 3 cations at 2.08 Å, -1.29 e", "1 OH on 2 cations at 2.13 Å, -0.68 e"], "bottom": ["1 F on 1 cation at 1.91 Å, -0.70 e", "1 O on 2 cations at 2.01 Å, -1.28 e", "2 O on 3 cations at 2.09 Å, -1.29 e", "1 OH on 2 cations at 2.15 Å, -0.70 e"]}, "cell_A": [[5.209, 0.0, 0.0], [0.0, 5.694, 0.0], [0.0, 0.0, 31.9]], "fractional_positions": {"F": "0.3317 0.7637 0.7809; 0.6551 0.2430 0.2191", "Hf": "0.3213 0.7730 0.7214; 0.2553 0.3203 0.6581; 0.2504 0.8220 0.5775; 0.2499 0.3207 0.5006; 0.2525 0.8217 0.4226; 0.2513 0.3243 0.3466", "H": "0.9181 0.0682 0.7043; 0.0884 0.9407 0.2961", "O": "0.1064 0.0734 0.7014; 0.5102 0.4836 0.6969; 0.6017 0.9419 0.6929; 0.0442 0.5917 0.6920; 0.9205 0.3787 0.6245; 0.4169 0.5949 0.6192; 0.4189 0.1055 0.6135; 0.9255 0.8929 0.6115; 0.5733 0.9001 0.5431; 0.0732 0.1034 0.5423; 0.0732 0.6007 0.5363; 0.5740 0.3982 0.5351; 0.9297 0.4012 0.4652; 0.4238 0.6038 0.4651; 0.4248 0.1021 0.4585; 0.9304 0.8983 0.4580; 0.0775 0.1104 0.3887; 0.5802 0.8953 0.3883; 0.5797 0.4068 0.3811; 0.0814 0.6230 0.3772; 0.4013 0.0656 0.3093; 0.9553 0.4130 0.3088; 0.4850 0.5257 0.3043; 0.8997 0.9315 0.2980", "Zr": "0.7471 0.6878 0.6546; 0.7484 0.1885 0.5784; 0.7503 0.6895 0.5003; 0.7491 0.1879 0.4234; 0.7442 0.6914 0.3423; 0.6758 0.2339 0.2789"}}, "notes_on_the_results": {"doubts": ["It lies on another cut of the crystal than the one that breaks the fewest bonds, on which it ended higher or left its phase. Like films may lie on either cut, and a difference between them can be mainly due to that.", "The bare film that its change counts from lies on another cut of the crystal, so that change includes rearranging the film from one cut to the other.", "The bare film that its change counts from is only metastable, 0.41 J/m² over one that has left the phase, in r²SCAN+rVV10."]}, "run_times": ["a crystal's r²SCAN+rVV10 relaxation in VASP, with steps from PET-MAD, 2 runs (12 atoms): 255 to 406 s each on 16 vCPUs (AMD EPYC).", "a search of the faces with the learned potential PET-MAD, 5 runs (36 to 40 atoms): 119 to 244 s each on 16 vCPUs (AMD EPYC, Intel Xeon).", "a film's r²SCAN+rVV10 relaxation in VASP, with steps from PET-MAD, 9 runs (36 to 40 atoms): 629 to 1,395 s each on 16 vCPUs (AMD EPYC, Intel Xeon).", "relaxations with the learned potential PET-MAD, 8 runs (36 to 40 atoms): 22 to 71 s each on 8 vCPUs (AMD EPYC, Intel Xeon).", "a film's single points in VASP, in r²SCAN+rVV10, r²SCAN, PBEsol and the LDA, with Bader's charges by critic2, 2 runs (36 to 40 atoms): 658 to 673 s each on 16 vCPUs (AMD EPYC, Intel Xeon).", "a film's one-shot HSE06 single point in VASP, after one in r²SCAN+rVV10, 2 runs (36 to 40 atoms): 409 to 556 s each on 16 vCPUs (AMD EPYC).", "a film's HSE06 single point in VASP, after one in r²SCAN+rVV10, 2 runs (36 to 40 atoms): 2,172 to 2,638 s each on 32 vCPUs (AMD EPYC).", "a crystal's single points in VASP, in r²SCAN+rVV10, r²SCAN, PBEsol and the LDA, with Bader's charges by critic2 (12 atoms): 195 s on 8 vCPUs (AMD EPYC).", "a crystal's one-shot HSE06 single point in VASP, after one in r²SCAN+rVV10, 3 runs (12 atoms): 107 to 210 s each on 8 vCPUs (AMD EPYC, Intel Xeon).", "a crystal's HSE06 single point in VASP, after one in r²SCAN+rVV10 (12 atoms): 754 s on 16 vCPUs (AMD EPYC).", "a crystal's single points in VASP, in r²SCAN+rVV10, r²SCAN, PBEsol and the LDA, with Bader's charges by critic2, 2 runs (12 atoms): 199 to 322 s each on 16 vCPUs (AMD EPYC, Intel Xeon).", "a crystal's HSE06 single point in VASP, after one in r²SCAN+rVV10, 2 runs (12 atoms): 631 to 929 s each on 32 vCPUs (AMD EPYC, Intel Xeon).", "a molecule's r²SCAN+rVV10 relaxation in VASP, and its single points in the other functionals (2 atoms): 496 s on 16 vCPUs (AMD EPYC)."]}